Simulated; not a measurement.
{"formula": "Mg3RhAg", "space_group": "Cmcm", "property": "Bader charges", "method": {"name": "r²SCAN, with Bader's analysis of the density", "program": "our DFT code", "known_error": "In our tests on over 100 crystals, our DFT code's and VASP's mean charges of an element differed by 0.01 e in the median, and by about 0.3 e at most, in perchlorates, where our DFT code's match a calculation with all the electrons."}, "notes": ["Sites are numbered by element in the order of the structure's list, and are given only where an element's atoms differ by 0.05 e or more.", "A Bader charge is not an oxidation state: in a salt it's usually smaller, and in an alloy it also counts how the atoms share the space.", "Our own script averages the atoms' charges, and gives any maximum of the density on a bond between two like atoms of a non-metal or metalloid to those atoms.", "Electrons between the atoms, as in an electride, count as an atom's unless the density has a maximum there."], "structure": {"cell": {"a": 4.578, "b": 16.389, "c": 4.586}, "sites": [["Mg", "4c", 0, 0.0612, 0.25], ["Mg", "4c", 0, 0.2491, 0.25], ["Mg", "4c", 0, 0.4345, 0.25], ["Rh", "4c", 0, 0.8481, 0.25], ["Ag", "4c", 0, 0.6565, 0.25]], "relaxed_in": "r²SCAN", "starting_structure": "a calculated one from the Alexandria database"}, "values": {"mean_charges_e": {"Mg": 1.48, "Rh": -2.7, "Ag": -1.74}, "charges_of_unlike_sites_e": {"Mg1": 1.47, "Mg2": 1.57, "Mg3": 1.4}, "mean_basin_volumes_Å3": {"Mg": 6.8, "Rh": 35.8, "Ag": 29.9}}, "ground_state": {"method": "r²SCAN", "program": "our DFT code", "energy_above_hull_meV_per_atom": 36, "magnetic_order": "none"}, "run_times": {"this_property": ["Our DFT code, r²SCAN single point with Bader charges (10 atoms, 540 k-points): 27 s on 4 vCPUs (AMD EPYC)."]}}